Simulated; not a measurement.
{"material": "amorphous La₂O₃", "defect": "Sn in place of La", "method": "These results are calculated by density functional theory, in the hybrid HSE06 unless a key names another functional. The film is modelled by 6 periodic cells, with no surface, which were chosen from 9 for a low energy and a wide gap. First the learned potential PET-MAD-S 1.6 quenched them from the melt at about 400 K/ps, with springs to keep hot anions from pairing. r²SCAN then aged each by keeping whichever of over 100 local disturbances lowered it, and r²SCAN+rVV10 relaxed it to zero stress. Plain r²SCAN then relaxed its atoms once more. Each site is a random La atom of a cell. The film only relaxes about the defect, and isn't melted or annealed with it, so an impurity that was there during growth may be bonded otherwise. Our plane-wave PAW DFT code relaxed each charge at fixed volume and spin, first in r²SCAN (500 eV) from distorted starts and from the neighbouring charges' structures, and then in HSE06 (450 eV) from the best of those, at Γ. Spin–orbit coupling and zero-point motion are left out. Charged cells have Kumagai and Oba's correction, and vertical levels that of Gake et al., both in our own code, with the film's dielectric constants from perturbation theory in r²SCAN, at Γ in one to three of its cells.", "known_error": "In our tests, mostly on vacancies, H and main-group guests in oxides and nitrides, a site's thermodynamic level in HSE06 moved by 0.05 eV in VASP at the same structures (root mean square), by 0.2 in a cell four times as large, and by 0.2 with 60% more starts, which moved a mean of six sites by 0.1. Most hardly moved, and a few by 1 eV or more. Those starts moved HSE06's vertical levels by 0.4 eV, and formation energies in both HSE06 and r²SCAN by 0.2, apart from two sites in Si₃N₄. Where we compared them, HSE06's gaps of such cells lay from about 1.5 eV under measured ones (SiO₂ and AlN) to about 1 over (Nb₂O₅), so whether a level near an edge is in a real film's gap isn't settled.", "check_against_measurements": "In HSE06, eleven vertical levels in amorphous oxides were 0.9 eV from measured absorption, photoemission and detrapping energies (root mean square), which misses our bar of 0.6, though an absorption also has the attraction that these leave out. The error in a change was 1.2 eV, against 2.1 for predicting none. HSE06's thermodynamic levels in two silicate glasses failed against redox potentials in melts: under 80% of pairs were in order, and changes were worse than predicting none. A melt compensates each charge and these cells don't, and the errors follow the defect's charge, by about 1 eV for each unit.", "definitions": "A level is the Fermi level at which two relaxed charges are equal in energy, whatever barrier lies between them. A vertical level keeps the atoms of its first charge, and has no attraction between electron and hole. Each method's edges are its own highest filled and lowest empty levels of the same cell with nothing added. They can be tail states, and they and the film's own traps can lie on the miscoordinated atoms that a fast quench leaves. U is the level at which a charge gains an electron less that at which it loses one. It is given only at sites where every carrier is on or beside the defect, and the spin on the Sn changes in both steps with no bond between anions made or broken, so its mean needn't be the difference of the mean levels. A carrier counts as spread if under about half of it lies in a sphere of 15 atoms' volume. So small a cell can't hold a shallow, hydrogen-like state. A state with no unpaired electron is spin-restricted. Each method has its own state of each charge, which is the lowest that it found, except that one with a spread carrier has to be 0.7 eV lower to count, and one with a carrier trapped elsewhere 0.5 eV. Charges that weren't tried can be lower, as the film itself can trap further carriers. A bond is any contact within 0.45 Å of the covalent radii's sum that no third atom bridges at over 80°. Formation energies have the Fermi level at the method's own valence edge, and exchange atoms with grey Sn and double hcp La. They leave out what the glass itself gained, where undoing the defect shows a gain. If the Sn held all the change, its formal valence would be the charge plus 3. An atom's spin or share is that in its Voronoi cell.", "charges_tried": ["+1", "0", "−1"], "site": "5 of 6", "place_angstrom": [2.48, 11.75, 0.96], "bonds_of_the_La_that_was_there_in_r2scan": "O at 2.35, O at 2.38, O at 2.41, O at 2.42, O at 2.51, O at 2.60 Å", "the_host_cells_atoms_by_number_of_bonds_in_r2scan": {"La": {"5": 8, "6": 17, "7": 15, "8": 2}, "O": {"3": 3, "4": 47, "5": 12, "6": 1}}, "structure_before_relaxing_made_from_the_r2scan_host": {"lattice_angstrom": [[12.421, 0.421, 0.186], [0.425, 12.312, 0.241], [0.185, 0.238, 12.143]], "positions_angstrom": {"La1": [4.16, 7.69, 5.84], "La2": [9.65, 11.9, 9.86], "La3": [10.95, 7.91, 4.19], "La4": [7.41, 8.99, 4.88], "La5": [1.46, 9.87, 4.12], "La6": [0.98, 8.54, 7.6], "La7": [1.62, 6.64, 2.17], "La8": [3.49, 9.17, 10.96], "La9": [10.35, 8.55, 9.67], "La10": [3.89, 10.97, 7.68], "La11": [0.43, 1.17, 6.45], "La12": [2.88, 1.97, 9.9], "La13": [11.09, 0.85, 3.43], "La14": [5.96, 11.67, 10.76], "La15": [8.38, 11.49, 2.75], "La16": [4.83, 6.02, 12.04], "La17": [8.47, 5.75, 6.68], "La18": [6.52, 2.39, 9.13], "La19": [6.88, 8.6, 8.55], "La20": [10.77, 6.17, 0.32], "La21": [4.8, 8.68, 2.32], "La22": [4.47, 5.54, 8.35], "La23": [11.04, 4.44, 4.1], "La24": [4.81, 12.5, 3.65], "La25": [1.34, 4.95, 6.2], "La26": [11.62, 10.38, 1.04], "La27": [1.58, 5.58, 10.2], "La28": [1.01, 11.6, 9.94], "La29": [7.2, 2.44, 3.92], "La30": [7.65, 8.65, 12.23], "La31": [7.83, 6.08, 2.73], "La32": [10.48, 10.85, 6.29], "La33": [9.29, 2.31, 6.63], "La34": [1.57, 3.12, 1.08], "La35": [8.09, 5.39, 10.48], "La36": [11.13, 4.41, 8.86], "La37": [4.08, 2.4, 6.28], "La38": [5.24, 2.47, 0.69], "La39": [7.07, 12.0, 6.69], "La40": [11.02, 2.14, 12.18], "La41": [4.62, 4.96, 3.65], "O42": [3.0, 7.71, 3.79], "O43": [6.21, 4.19, 10.94], "O44": [0.93, 1.55, 11.61], "O45": [8.65, 6.51, 12.48], "O46": [6.22, 6.57, 7.38], "O47": [10.91, 5.13, 6.61], "O48": [0.17, 11.58, 5.33], "O49": [8.94, 6.93, 8.77], "O50": [10.26, 6.12, 2.58], "O51": [5.58, 9.43, 6.55], "O52": [8.47, 3.92, 8.38], "O53": [4.4, 3.28, 8.46], "O54": [2.92, 3.92, 11.28], "O55": [3.86, 4.99, 5.91], "O56": [12.84, 6.0, 4.26], "O57": [6.54, 7.21, 10.6], "O58": [2.16, 9.82, 9.03], "O59": [6.74, 2.1, 6.32], "O60": [6.37, 0.97, 2.03], "O61": [1.81, 2.81, 5.64], "O62": [5.86, 7.16, 4.21], "O63": [1.36, 10.24, 11.85], "O64": [5.23, 9.75, 0.22], "O65": [5.13, 9.86, 9.39], "O66": [8.86, 0.67, 4.42], "O67": [4.46, 12.48, 5.9], "O68": [12.52, 8.84, 2.68], "O69": [11.47, 10.37, 8.65], "O70": [3.43, 11.86, 10.85], "O71": [0.65, 5.27, 0.39], "O72": [5.96, 6.87, 1.39], "O73": [3.56, 6.82, 10.21], "O74": [2.58, 9.47, 6.21], "O75": [9.76, 10.01, 4.17], "O76": [1.96, 0.55, 8.1], "O77": [4.83, 2.62, 4.08], "O78": [1.05, 4.01, 8.54], "O79": [11.15, 2.11, 8.19], "O80": [6.52, 4.14, 2.39], "O81": [6.75, 11.35, 4.43], "O82": [8.04, 13.15, 10.68], "O83": [10.39, 4.28, 11.19], "O84": [0.61, 11.32, 2.32], "O85": [4.95, 1.61, 10.93], "O86": [12.11, 9.07, 5.85], "O87": [11.63, 2.87, 2.13], "O88": [8.2, 9.97, 10.22], "O89": [8.64, 4.17, 4.69], "O90": [7.45, 9.22, 2.36], "O91": [10.29, 12.47, 1.75], "O92": [10.29, 8.6, -0.15], "O93": [3.28, 4.7, 1.86], "O94": [2.38, 6.64, 7.57], "O95": [11.16, 2.42, 5.19], "O96": [3.21, 1.4, 1.52], "O97": [11.44, 12.35, 11.29], "O98": [5.79, 12.6, 8.54], "O99": [9.22, 12.53, 7.67], "O100": [3.27, 7.61, 0.82], "O101": [3.46, 10.71, 2.91], "O102": [8.82, 7.14, 4.86], "O103": [11.84, 6.82, 9.96], "O104": [8.43, 9.8, 6.94], "Sn105": [2.48, 11.75, 0.96]}}, "gap_in_hse06_ev": 4.7, "gap_in_r2scan_ev": 3.69, "levels": [{"charges": "+1/0", "above_valence_edge_in_hse06_ev": 3.95, "below_conduction_edge_in_hse06_ev": 0.75, "above_valence_edge_in_r2scan_ev": 3.05}, {"charges": "0/−1", "above_valence_edge_in_hse06_ev": 2.44, "below_conduction_edge_in_hse06_ev": 2.26, "above_valence_edge_in_r2scan_ev": 1.75}, {"charges": "+1/−1", "above_valence_edge_in_hse06_ev": 3.19, "below_conduction_edge_in_hse06_ev": 1.5, "above_valence_edge_in_r2scan_ev": 2.4}], "vertical_levels": [{"from_charge": "0", "to_charge": "+1", "above_valence_edge_in_hse06_ev": 1.86, "below_conduction_edge_in_hse06_ev": 2.83}, {"from_charge": "0", "to_charge": "−1", "above_valence_edge_in_hse06_ev": 4.03, "below_conduction_edge_in_hse06_ev": 0.66}, {"from_charge": "−1", "to_charge": "0", "above_valence_edge_in_hse06_ev": 0.85, "below_conduction_edge_in_hse06_ev": 3.84}], "u_by_charge_in_hse06_ev": {"0": -1.51}, "states_in_hse06": [{"charge": "+1", "unpaired_electrons": 0, "lowest_of_the_charges_tried_at_fermi_levels": "below 3.19 eV", "formation_energy_in_r2scan_ev": 3.14, "correction_included_in_hse06_ev": 0.0, "bonds_of_the_added_Sn": "O at 2.04, O at 2.06, O at 2.10, O at 2.12, O at 2.20, O at 2.29 Å", "other_minima": [{"uncorrected_energy_over_this_in_hse06_ev": 0.24, "unpaired_electrons": 0}], "unpaired_electrons_tried_in_either_method": [0], "starts": {"HSE06": 2, "r²SCAN": 10}, "largest_force_ev_per_angstrom": 0.042, "relaxed_positions_of_atoms_that_moved_over_0.15_angstrom": {"La2": [9.7, 11.58, 9.94], "La9": [10.37, 8.24, 9.93], "La11": [0.6, 1.06, 6.35], "La12": [3.03, 2.01, 9.99], "La16": [4.99, 6.07, 11.96], "La20": [10.81, 5.46, 0.48], "La27": [1.64, 5.57, 10.34], "La28": [1.17, 11.76, 10.07], "La31": [7.7, 6.06, 2.95], "La33": [9.43, 2.23, 6.67], "La36": [11.25, 4.28, 8.88], "La37": [4.02, 2.25, 6.39], "La39": [7.21, 12.0, 6.82], "La40": [11.03, 1.99, 12.22], "La41": [4.52, 4.78, 3.75], "O42": [2.95, 7.92, 3.7], "O43": [6.38, 4.14, 11.15], "O44": [1.0, 1.36, 11.69], "O45": [9.25, 6.91, 11.74], "O50": [10.05, 6.07, 2.58], "O59": [6.86, 2.06, 6.43], "O63": [1.55, 10.44, 12.05], "O64": [5.36, 9.57, 0.05], "O67": [3.74, 12.5, 5.71], "O69": [11.29, 10.01, 8.57], "O70": [3.51, 11.94, 11.25], "O72": [6.25, 6.88, 1.28], "O76": [2.04, 0.62, 8.22], "O77": [4.78, 2.47, 4.2], "O78": [1.14, 4.11, 8.64], "O79": [11.37, 2.1, 8.09], "O80": [6.45, 4.13, 2.55], "O81": [6.68, 11.51, 4.58], "O82": [8.02, 12.96, 10.43], "O83": [10.31, 3.97, 11.19], "O84": [0.81, 11.73, 2.23], "O85": [5.11, 1.62, 10.9], "O87": [11.53, 3.12, 2.02], "O88": [7.94, 9.96, 10.14], "O90": [7.3, 9.4, 2.4], "O92": [10.06, 9.47, -0.34], "O93": [3.11, 4.62, 2.05], "O94": [2.33, 6.74, 7.45], "O96": [3.09, 1.19, 1.42], "O98": [5.61, 12.65, 8.39], "O99": [9.4, 12.43, 7.68], "O101": [3.43, 10.75, 2.42], "O103": [11.81, 6.53, 10.25], "O104": [8.29, 9.84, 6.89]}}, {"charge": "0", "unpaired_electrons": 1, "carriers": "on or beside the defect", "formation_energy_in_r2scan_ev": 6.2, "bonds_of_the_added_Sn": "O at 2.09, O at 2.09, O at 2.13, O at 2.29 Å", "atoms_with_most_spin": [{"atom": "Sn105", "spin": 0.34}, {"atom": "O70", "spin": 0.25, "from_the_added_atom_angstrom": 2.3, "bonds": "Sn at 2.29, La at 2.47, La at 2.61, La at 2.62, La at 2.70 Å"}, {"atom": "O84", "spin": 0.12, "from_the_added_atom_angstrom": 2.1, "bonds": "Sn at 2.09, La at 2.45, La at 2.56, La at 2.63 Å"}], "unpaired_electrons_tried_in_either_method": [1], "starts": {"HSE06": 2, "r²SCAN": 22}, "largest_force_ev_per_angstrom": 0.009, "relaxed_positions_of_atoms_that_moved_over_0.15_angstrom": {"La28": [1.13, 11.7, 10.1], "O43": [6.29, 4.13, 11.08], "O44": [0.81, 1.78, 11.42], "O63": [1.24, 9.98, 11.67], "O64": [5.34, 9.64, 0.15], "O69": [11.35, 10.23, 8.55], "O70": [3.39, 11.89, 11.09], "O84": [0.81, 11.47, 2.2], "O94": [2.37, 6.74, 7.44], "O96": [3.07, 1.23, 1.49], "Sn105": [2.59, 11.74, 1.16]}}, {"charge": "−1", "unpaired_electrons": 0, "carriers": "on or beside the defect", "lowest_of_the_charges_tried_at_fermi_levels": "above 3.19 eV", "formation_energy_in_r2scan_ev": 7.95, "correction_included_in_hse06_ev": 0.13, "bonds_of_the_added_Sn": "O at 2.09, O at 2.14, O at 2.15 Å", "other_minima": [{"uncorrected_energy_over_this_in_hse06_ev": 0.06, "unpaired_electrons": 0}, {"uncorrected_energy_over_this_in_hse06_ev": 0.2, "unpaired_electrons": 0}], "unpaired_electrons_tried_in_either_method": [0, 2], "starts": {"HSE06": 3, "r²SCAN": 21}, "largest_force_ev_per_angstrom": 0.008, "relaxed_positions_of_atoms_that_moved_over_0.15_angstrom": {"La5": [1.6, 10.01, 4.26], "La12": [2.91, 2.17, 9.95], "La20": [10.85, 6.57, 0.53], "La28": [1.16, 11.8, 10.19], "La36": [11.25, 4.28, 8.94], "La39": [7.21, 11.95, 6.77], "O42": [2.92, 7.93, 3.75], "O43": [6.36, 4.15, 11.04], "O44": [0.82, 2.02, 11.29], "O48": [0.25, 11.58, 5.48], "O50": [10.14, 5.96, 2.66], "O54": [3.09, 4.09, 11.32], "O58": [2.14, 10.06, 9.01], "O63": [1.26, 10.03, 11.73], "O64": [5.33, 9.66, 0.12], "O67": [3.88, 12.53, 5.71], "O68": [11.96, 8.12, 1.99], "O69": [11.33, 10.2, 8.52], "O70": [3.38, 11.94, 11.36], "O75": [9.59, 9.9, 4.25], "O76": [2.07, 0.67, 8.26], "O78": [1.15, 4.16, 8.62], "O81": [6.73, 11.46, 4.52], "O82": [8.01, 13.07, 10.54], "O83": [10.25, 4.13, 11.1], "O84": [-0.05, 10.47, 2.86], "O88": [8.06, 10.01, 10.15], "O89": [8.72, 4.03, 4.83], "O92": [10.06, 8.82, -0.26], "O93": [3.15, 4.71, 1.99], "O101": [3.44, 10.85, 2.62], "O103": [11.82, 6.92, 10.12], "Sn105": [2.44, 12.02, 1.14]}}]}